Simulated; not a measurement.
{"formula": "Sc5Rh4In", "space_group": "P4/mmm", "property": "orbital make-up of the electronic states", "method": {"name": "r²SCAN, with Löwdin's projections of the states", "program": "our DFT code", "known_error": "In our tests on 61 crystals, our DFT code and VASP agreed within 0.05 eV on a centre and 1 point on a share nine times in ten, but another choice of orbitals often changes a share by 10 to 60% of itself, and typically moves a centre by 0.1 eV, or by 0.3 for an early metal's d and 0.7 for a metal's p."}, "notes": ["Our DFT code projects the states on free atoms' orbitals, made orthogonal by Löwdin's method, and our own script averages over energy, so counts and shares are approximate.", "A shell's centre is the mean energy of the middle 80% of its filled states, over all its element's atoms, and its marks are the means around their 10% and 90% points. Its count includes its share of the bonds, so a formally empty shell has one too.", "Energies are from the Fermi level, and states are counted down to −12 eV, or −17 for Sc 3d, In 5s and In 5p. A shell may have gaps between its marks, so its centre is a mean and needn't be a level. Weight in a distant band can pull a mark far out, and the centre too.", "Densities of states are of both spins, and are converged to about 5%, except beside narrow peaks and in dips. Those at the Fermi level are averaged over about 0.1 eV, so beside a steep edge they take in its tail.", "The rest of the states lies in shells that aren't named, such as most elements' outer s, or in no orbital, as between the atoms. Most metals' empty p shells aren't projected on, so their neighbours' counts and shares take in part of that weight.", "The d shell of Sc is wide enough to take in part of the neighbours' states, so its weight in the filled states and at the Fermi level can be too high.", "These states are calculated without spin–orbit coupling, which would split In 5p."], "values": {"filled_shells": {"Sc 3d": {"electrons_per_atom": 1.8, "centre_eV": -2.57, "lower_mark_eV": -4.2, "upper_mark_eV": -0.6}, "Rh 4d": {"electrons_per_atom": 8.4, "centre_eV": -2.96, "lower_mark_eV": -4.1, "upper_mark_eV": -1.8}, "In 5s": {"electrons_per_atom": 1.2, "centre_eV": -6.04, "lower_mark_eV": -8.4, "upper_mark_eV": -2.6}, "In 5p": {"electrons_per_atom": 2.5, "centre_eV": -2.74, "lower_mark_eV": -6.4, "upper_mark_eV": -0.7}}, "states_at_the_fermi_level_per_eV_per_atom": 0.41, "mean_states_per_eV_per_atom_in_ranges_from_the_fermi_level": {"−1.5 to 0 eV": 0.41, "−0.3 to 0 eV": 0.33, "0 to 0.3 eV": 0.55, "0 to 1.5 eV": 0.88}, "shares_at_the_fermi_level_percent": {"Sc 3d": 41, "Rh 4d": 32, "In 5p": 10, "In 5s": 1, "the rest": 16}, "states_at_the_fermi_level_per_eV_per_atom_of_its_element": {"Sc 3d": 0.33, "Rh 4d": 0.33, "In 5s": 0.035, "In 5p": 0.43}}, "structure": {"cell": {"a": 3.202, "c": 17.29}, "sites": [["Sc", "1a", 0, 0, 0], ["Sc", "2g", 0, 0, 0.1876], ["Sc", "2g", 0, 0, 0.3751], ["Rh", "2h", 0.5, 0.5, 0.0939], ["Rh", "2h", 0.5, 0.5, 0.2831], ["In", "1d", 0.5, 0.5, 0.5]], "relaxed_in": "r²SCAN", "starting_structure": "a calculated one from the Alexandria database"}, "ground_state": {"method": "r²SCAN", "program": "our DFT code", "energy_above_hull_meV_per_atom": 16, "magnetic_order": "none"}, "notes_on_the_results": {"notes": ["Within 1.5 eV of the Fermi level the density of states, per eV and atom and averaged over about 0.1 eV, is highest (1.39) at +1.45 eV. Within 1.5 eV of the Fermi level it is lowest (0.27) at −0.35 eV."]}, "run_times": {"this_property": ["Our DFT code, r²SCAN single point with density of states (10 atoms, 363 k-points, 1,600-point k-mesh for the density of states): 18 s on 16 vCPUs (AMD EPYC)."]}}